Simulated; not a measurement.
{"formula": "C14H8Br6", "space_group": "P-1", "property": "Bader charges", "method": {"name": "r²SCAN+rVV10, with Bader's analysis of the density", "program": "our DFT code", "known_error": "In our tests on over 100 crystals, our DFT code's and VASP's mean charges of an element differed by 0.01 e in the median, and by about 0.3 e at most, in perchlorates, where our DFT code's match a calculation with all the electrons."}, "notes": ["Sites are numbered by element in the order of the structure's list, and are given only where an element's atoms differ by 0.05 e or more.", "A Bader charge is not an oxidation state: in a salt it's usually smaller, and in an alloy it also counts how the atoms share the space.", "Our own script averages the atoms' charges, and gives any maximum of the density on a bond between two like atoms of a non-metal or metalloid to those atoms.", "The remaining notes are on the crystal's structure and ground state.", "In a crystal of molecules, the gap in r²SCAN+rVV10 was typically 35 to 45% narrower than by G₀W₀ in our tests."], "structure": {"cell": {"a": 7.751, "b": 8.323, "c": 13.182, "alpha": 79.35, "beta": 81.62, "gamma": 73.45}, "sites": [["C", "2i", 0.0074, 0.2178, 0.4827], ["C", "2i", 0.0155, 0.8052, 0.4109], ["C", "2i", 0.0804, 0.6084, 0.6858], ["C", "2i", 0.0961, 0.6367, 0.5761], ["C", "2i", 0.1403, 0.6816, 0.3584], ["C", "2i", 0.1819, 0.4546, 0.8565], ["C", "2i", 0.1893, 0.4704, 0.7422], ["C", "2i", 0.2268, 0.5125, 0.5228], ["C", "2i", 0.2433, 0.5388, 0.4133], ["C", "2i", 0.3193, 0.3456, 0.6897], ["C", "2i", 0.3347, 0.3696, 0.5824], ["C", "2i", 0.3628, 0.3722, 0.8983], ["C", "2i", 0.4405, 0.1961, 0.7496], ["C", "2i", 0.4415, 0.201, 0.8646], ["H", "2i", 0.0648, 0.0821, 0.6329], ["H", "2i", 0.1059, 0.1236, 0.4427], ["H", "2i", 0.1198, 0.5748, 0.8842], ["H", "2i", 0.1548, 0.6984, 0.2743], ["H", "2i", 0.3394, 0.4442, 0.3725], ["H", "2i", 0.3525, 0.3628, 0.9824], ["H", "2i", 0.3612, 0.1206, 0.9109], ["H", "2i", 0.4237, 0.8285, 0.2905], ["Br", "2i", 0.0081, 0.3171, 0.9235], ["Br", "2i", 0.0987, 0.2319, 0.2423], ["Br", "2i", 0.3172, 0.9103, 0.0902], ["Br", "2i", 0.3758, 0.9789, 0.7465], ["Br", "2i", 0.4969, 0.7946, 0.4899], ["Br", "2i", 0.4878, 0.4671, 0.1532]], "relaxed_in": "r²SCAN+rVV10", "starting_structure": "a measured one from the Crystallography Open Database"}, "values": {"mean_charges_e": {"C": -0.01, "H": 0.1, "Br": -0.11}, "charges_of_unlike_sites_e": {"C1": -0.03, "C2": -0.03, "C3": -0.09, "C4": 0.03, "C5": -0.04, "C6": 0.01, "C7": 0.05, "C8": 0.03, "C9": -0.03, "C10": 0.04, "C11": -0.08, "C12": 0.02, "C13": 0.01, "C14": 0.0, "H1": 0.07, "H2": 0.08, "H3": 0.13, "H4": 0.07, "H5": 0.08, "H6": 0.11, "H7": 0.13, "H8": 0.12, "Br1": -0.16, "Br2": -0.06, "Br3": -0.13, "Br4": -0.16, "Br5": -0.04, "Br6": -0.13}, "mean_basin_volumes_Å3": {"C": 9.3, "H": 5.9, "Br": 35.6}}, "ground_state": {"method": "r²SCAN+rVV10", "program": "our DFT code", "energy_above_hull_meV_per_atom": 163, "magnetic_order": "none"}, "run_times": {"this_property": ["Our DFT code, r²SCAN+rVV10 single point with Bader charges (56 atoms, 60 k-points): 55 s on 16 vCPUs (Intel Xeon)."]}}